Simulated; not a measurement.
{"formula": "ZrSiO4", "space_group": "I4_1/amd", "property": "a dopant's or impurity's charge states, levels and formation energy", "of": {"defect": "C on Zr's site"}, "series": ["Guests on Zr's site in ZrSiO4 (I4_1/amd)", "C on Zr's site in different crystals"], "results": {"r²SCAN": {"method": {"name": "r²SCAN supercell at one k-point, searched from several starting structures in PBEsol, corrected for its size, and set against HSE06's band edges, with the energies of the states that are stable or nearly so from a larger supercell of 252 atoms", "program": "VASP 6.6.1 for the supercells and the alignment of the band edges, and our DFT code for the host's permittivities, gap in HSE06 and competing phases, with our own scripts for the search, the relaxations and the size correction", "known_error": "As it's run here, against 16 measured levels of s and p elements on a site (12 in Si or Ge), this method was 0.09 eV off on average, or 7% of the gap (34% at worst), where guessing mid-gap is 31% off. That passed our mark. It gave no value for 2 more. The tests of the method as it's run here weren't blind: the calculation, and our rules for which values count, were refined after results on those cases had been seen, though nothing was fitted to them. Localised holes have come out as much as 0.8 eV too deep, which for Zn in Ga₂O₃ was 108% of the measured depth. Formation energies were checked only for 8 interstitial 3d metals in Si, and were 0.43 eV (16%) from measured ones on average, and mostly too low.", "formation_energies": "They are VASP's, all lowered by 0.24 eV, which is our DFT code's difference from it on single points at a charge of 0, each with its own elements. That is because VASP's PAW files here are lighter. At a charge of −4 the shifted energy still lies about 0.18 eV below our DFT code's."}, "values": {"host_band_gap_in_HSE06_eV": 6.45, "stable_charges": [4, 3, 1, 0, -1, -2, -3, -4], "further_charges_may_be_stable": true, "transition_levels": [{"charges": "+4/+3", "above_valence_band_eV": 0.36, "below_conduction_band_eV": 6.09}, {"charges": "+3/+1", "above_valence_band_eV": null, "below_conduction_band_eV": null}, {"charges": "+1/0", "rests_on": "the carrier's orbital in the distorted cell without it, which avoids self-interaction", "above_valence_band_eV": 1.56, "below_conduction_band_eV": 4.89, "kind": "hole localised at the defect"}, {"charges": "0/-1", "above_valence_band_eV": 3.71, "below_conduction_band_eV": 2.73}, {"charges": "-1/-2", "above_valence_band_eV": 4.57, "below_conduction_band_eV": 1.88}, {"charges": "-2/-3", "above_valence_band_eV": 5.49, "below_conduction_band_eV": 0.96}, {"charges": "-3/-4", "above_valence_band_eV": 5.55, "below_conduction_band_eV": 0.9}], "formation_energy_with_fermi_level_at_valence_band_top_eV": {"+4": 3.69, "+3": 4.05, "+2": 4.61, "+1": 5.04, "0": 6.59, "-1": 10.31, "-2": 14.88, "-3": 20.37, "-4": 25.92}, "formation_energy_with_fermi_level_in_mid_gap_eV": 6.59, "growth_for_these_energies": {"favours_the_defect": "most", "chemical_potentials_from_elements_at_0_K_eV": {"C": -1.89, "Zr": -9.29}, "in_equilibrium_with": ["solid CO₂ from the Materials Project", "solid SiO₂ from the Materials Project"]}, "unpaired_electrons": {"+4": 0, "+3": 1, "+1": 1, "0": 0, "-1": 1, "-2": 0, "-3": 1, "-4": 2}, "capture_of_a_carrier": {"charge_before": -1, "captures": "hole", "zero_phonon_line_eV": 3.71, "relaxation_energy_eV": 2.29, "mean_phonon_energy_meV": 85, "huang_rhys_factor": 26.8, "classical_barrier_to_nonradiative_capture_eV": 0.22, "emission_peak_if_radiative_eV": 1.42, "emission_width_at_300_K_eV": 1.08}}, "bader_charges": {"method": "Bader's partition of r²SCAN's density in our DFT code, on VASP's structures and spins, in units of e. They are usually much smaller than formal charges.", "by_the_cell's_charge": {"+4": {"guest": 2.38, "atom_that_it_replaces": 2.77, "nearest_neighbours": [{"element": "O", "count": 3, "mean_charge": -1.37, "in_the_perfect_crystal": -1.52}]}, "+3": {"guest": 2.39, "atom_that_it_replaces": 2.77, "nearest_neighbours": [{"element": "O", "count": 3, "mean_charge": -1.37, "in_the_perfect_crystal": -1.52}]}, "0": {"guest": 2.39, "atom_that_it_replaces": 2.77, "nearest_neighbours": [{"element": "O", "count": 3, "mean_charge": -1.37, "in_the_perfect_crystal": -1.52}]}, "−1": {"guest": 1.73, "atom_that_it_replaces": 2.77, "nearest_neighbours": [{"element": "O", "count": 3, "mean_charge": -1.4, "in_the_perfect_crystal": -1.52}]}, "−2": {"guest": 1.22, "atom_that_it_replaces": 2.77, "nearest_neighbours": [{"element": "O", "count": 1, "mean_charge": -1.51, "in_the_perfect_crystal": -1.52}]}, "−3": {"guest": 0.54, "atom_that_it_replaces": 2.77, "nearest_neighbours": [{"element": "O", "count": 1, "mean_charge": -1.47, "in_the_perfect_crystal": -1.52}]}, "−4": {"guest": -0.13, "atom_that_it_replaces": 2.77, "nearest_neighbours": [{"element": "O", "count": 1, "mean_charge": -1.46, "in_the_perfect_crystal": -1.52}]}}}, "second_code": {"method": "Our DFT code repeated the stable states in r²SCAN as single points on VASP's structures and spins, with its own PAW files and its own energies of the elements. It then searched each for a lower electronic state, with the spin free and the atoms held. The structures, the band edges, any change in a larger supercell and any hydrogen-like estimate are taken from the first calculation, so those aren't checked. For a localised carrier only the closed shell at its structure was repeated, since its energy is taken from that.", "levels_above_valence_band": {"(+4/+3)": {"VASP_eV": 0.36, "dft_eV": 0.38, "difference_as_percent_of_the_gap": 0.3}, "(+1/0)": {"VASP_eV": 1.56, "dft_eV": 1.55, "difference_as_percent_of_the_gap": -0.1}, "(0/−1)": {"VASP_eV": 3.71, "dft_eV": 3.88, "difference_as_percent_of_the_gap": 2.5}, "(−1/−2)": {"VASP_eV": 4.57, "dft_eV": 4.56, "difference_as_percent_of_the_gap": -0.2}, "(−2/−3)": {"VASP_eV": 5.49, "dft_eV": 5.51, "difference_as_percent_of_the_gap": 0.3}, "(−3/−4)": {"VASP_eV": 5.55, "dft_eV": 5.56, "difference_as_percent_of_the_gap": 0.2}}, "formation_energy_from_the_elements_in_mid_gap": {"VASP_eV": 14.24, "dft_eV": 13.99, "difference_as_percent": -1.7}, "search_by_charge": {"+4": "It found no state more than 0.05 eV lower.", "+3": "It found no state more than 0.05 eV lower.", "0": "It found no state more than 0.05 eV lower.", "−1": "It found no state more than 0.05 eV lower.", "−2": "It found no state more than 0.05 eV lower.", "−3": "It found no state more than 0.05 eV lower.", "−4": "It found no state more than 0.05 eV lower."}}, "g0w0": {"method": "Our DFT code ran G₀W₀ from r²SCAN, without spin–orbit coupling, on the host's own cell, with a k-mesh of 3×3×3, and on the defect's closed shells, with the supercell's 96 sites and one k-point. A closed shell's quasiparticle gives the level with the atoms held, and our own code corrects that for the cell's size, taking its charge as a point. VASP's energy of the relaxation that follows is added where an electron leaves, and subtracted where one arrives. A level that takes several electrons at once is the mean of its steps. These levels weren't converged in the cell's size or checked against measurements, and a d or f level can depend strongly on the functional from which G₀W₀ starts.", "host's_gap_eV": 7.19, "levels": {"(+4/+3)": {"r²SCAN's_level_as_percent_of_HSE06's_gap": 6, "G₀W₀'s_level_above_its_valence_band_eV": 0.97, "as_percent_of_its_gap": 13, "steps": [{"from_charge": 4, "to_charge": 3, "G₀W₀'s_level_with_the_atoms_held_eV": 4.7, "r²SCAN's_relaxation_energy_eV": 3.9, "change_in_a_larger_supercell_eV": 0.16}]}, "(0/−1)": {"r²SCAN's_level_as_percent_of_HSE06's_gap": 58, "G₀W₀'s_level_above_its_valence_band_eV": 4.3, "as_percent_of_its_gap": 60, "steps": [{"from_charge": 0, "to_charge": -1, "G₀W₀'s_level_with_the_atoms_held_eV": 6.36, "r²SCAN's_relaxation_energy_eV": 1.98, "change_in_a_larger_supercell_eV": -0.09}]}, "(−1/−2)": {"r²SCAN's_level_as_percent_of_HSE06's_gap": 71, "G₀W₀'s_level_above_its_valence_band_eV": 4.56, "as_percent_of_its_gap": 63, "steps": [{"from_charge": -2, "to_charge": -1, "G₀W₀'s_level_with_the_atoms_held_eV": 1.3, "r²SCAN's_relaxation_energy_eV": 3.24, "change_in_a_larger_supercell_eV": 0.03}]}, "(−2/−3)": {"r²SCAN's_level_as_percent_of_HSE06's_gap": 85, "G₀W₀'s_level_above_its_valence_band_eV": 6.18, "as_percent_of_its_gap": 86, "steps": [{"from_charge": -2, "to_charge": -3, "G₀W₀'s_level_with_the_atoms_held_eV": 7.37, "r²SCAN's_relaxation_energy_eV": 1.22, "change_in_a_larger_supercell_eV": 0.03}]}}}}, "HSE06": {"method": {"name": "HSE06 supercell at one k-point, with the atoms relaxed from where r²SCAN left them after a search in PBEsol, and corrected for its size, with r²SCAN's changes of energy in a larger supercell of 252 atoms", "program": "Our DFT code, after the semilocal runs in VASP 6.6.1, with our own scripts for the search, the relaxations and the size correction", "known_error": "As it's run here, against 18 measured levels of s and p elements on a site (13 in Si or Ge), this method was 0.08 eV off on average, or 9% of the gap (36% at worst), and mostly too high, where guessing mid-gap is 32% off. That passed our mark. The tests of the method as it's run here weren't blind: the calculation, and our rules for which values count, were refined after results on those cases had been seen, though nothing was fitted to them. It usually binds a localised hole less deeply than the study in r²SCAN does."}, "values": {"host_band_gap_eV": 6.46, "stable_charges": [4, 3, 2, 0, -1, -2, -3, -4], "further_charges_may_be_stable": true, "transition_levels": [{"charges": "+4/+3", "above_valence_band_eV": 0.37, "below_conduction_band_eV": 6.09}, {"charges": "+3/+2", "above_valence_band_eV": 0.72, "below_conduction_band_eV": 5.74}, {"charges": "+2/0", "above_valence_band_eV": 1.09, "below_conduction_band_eV": 5.37}, {"charges": "0/-1", "above_valence_band_eV": 4.01, "below_conduction_band_eV": 2.45}, {"charges": "-1/-2", "above_valence_band_eV": 4.72, "below_conduction_band_eV": 1.73}, {"charges": "-2/-3", "above_valence_band_eV": 5.58, "below_conduction_band_eV": 0.88}, {"charges": "-3/-4", "above_valence_band_eV": 5.63, "below_conduction_band_eV": 0.83}], "capture_of_a_carrier": {"charge_before": -1, "captures": "hole", "zero_phonon_line_eV": 4.01, "relaxation_energy_eV": 2.56, "mean_phonon_energy_meV": 99, "huang_rhys_factor": 26.0, "classical_barrier_to_nonradiative_capture_eV": 0.2, "emission_peak_if_radiative_eV": 1.45, "emission_width_at_300_K_eV": 1.21}}}, "DD-RSH-CAM": {"method": {"name": "DD-RSH-CAM supercell at one k-point, with the atoms relaxed from where r²SCAN left them after a search in PBEsol, and corrected for its size, with r²SCAN's changes of energy in a larger supercell of 252 atoms", "program": "Our DFT code, after the semilocal runs in VASP 6.6.1, with our own scripts for the search, the relaxations and the size correction", "known_error": "As it's run here, against 16 measured levels of s and p elements on a site (13 in Si or Ge), this method was 0.10 eV off on average, or 10% of the gap (42% at worst), and mostly too high, where guessing mid-gap is 31% off. That passed our mark. It gave no value for 2 more. The tests of the method as it's run here weren't blind: the calculation, and our rules for which values count, were refined after results on those cases had been seen, though nothing was fitted to them. Localised holes have come out over 1 eV too deep, which for Li in MgO is over 150% of the measured depth."}, "values": {"host_band_gap_eV": 8.0, "stable_charges": [4, 3, 1, 0, -1, -2, -3, -4], "further_charges_may_be_stable": true, "transition_levels": [{"charges": "+4/+3", "above_valence_band_eV": 1.17, "below_conduction_band_eV": 6.83}, {"charges": "+3/+1", "above_valence_band_eV": 1.96, "below_conduction_band_eV": 6.04}, {"charges": "+1/0", "above_valence_band_eV": 2.25, "below_conduction_band_eV": 5.75}, {"charges": "0/-1", "above_valence_band_eV": 5.05, "below_conduction_band_eV": 2.95}, {"charges": "-1/-2", "above_valence_band_eV": 5.65, "below_conduction_band_eV": 2.35}, {"charges": "-2/-3", "above_valence_band_eV": 6.68, "below_conduction_band_eV": 1.32}, {"charges": "-3/-4", "above_valence_band_eV": 6.87, "below_conduction_band_eV": 1.13}], "capture_of_a_carrier": {"charge_before": -1, "captures": "hole", "zero_phonon_line_eV": 5.05, "relaxation_energy_eV": 2.74, "mean_phonon_energy_meV": 104, "huang_rhys_factor": 26.2, "classical_barrier_to_nonradiative_capture_eV": 0.48, "emission_peak_if_radiative_eV": 2.3, "emission_width_at_300_K_eV": 1.28}}}}, "agreement": "The functionals r²SCAN, HSE06 and DD-RSH-CAM agree that this defect can turn positive (a donor level) or negative (an acceptor level), but not on its charges: in r²SCAN and DD-RSH-CAM it is stable at a charge of +4, +3, +1, 0, −1, −2, −3 and −4; in HSE06 at +4, +3, +2, 0, −1, −2, −3 and −4. A level counts here however deep it is, and needn't dope the crystal. Further charges may be stable in each. Of the levels that can be compared, (+4/+3) differs most: r²SCAN, HSE06 and DD-RSH-CAM put it 6%, 6% and 15% of the way up their gaps, and differ by 9% of the gap. Levels that aren't settled in r²SCAN are left out of this comparison, and may differ more. These results aren't independent: the hybrids start from r²SCAN's structures and spins, or from each other's, and try no other charge, and r²SCAN takes HSE06's band edges.", "formation_energy_from_the_elements_in_mid_gap": {"about": "The guest comes from its element at 0 K, and any atom that it replaces returns to its own, so no compound limits their chemical potentials. The Fermi level is in the middle of HSE06's gap, and each method has its own lowest charge there. The elements have r²SCAN's structures and magnetic orders in each method, but for weak moments and moves worth under 0.05 eV, and any change that r²SCAN found in a larger supercell is added in each. Unless it's noted otherwise, the r²SCAN and rev-vdW-DF2 values are VASP's, shifted by our DFT code's difference from it on single points in r²SCAN. The HSE06 value comes from the same code and supercells as its levels, with no dispersion forces. The rev-vdW-DF2 value comes from single points in VASP on r²SCAN's structures and spins, at each charge within 0.5 eV of the lowest in r²SCAN. HSE06's and rev-vdW-DF2's formation energies haven't been checked against measurements. HSE06's value rests on elemental Zr, and a hybrid is poorly suited to a metal with partly filled d bands. The shift of VASP's values is 0.24 eV downwards.", "r²SCAN": {"program": "VASP, shifted towards our DFT code", "charge": 0, "energy_eV": 13.99}, "HSE06": {"program": "our DFT code", "charge": 0, "energy_eV": 13.59, "by_charge_with_fermi_level_at_valence_band_top_eV": {"+4": 10.32, "+3": 10.69, "+2": 11.4, "0": 13.59, "−1": 17.6, "−2": 22.32, "−3": 27.9, "−4": 33.52}}, "rev-vdW-DF2": {"program": "VASP, shifted towards our DFT code", "charge": 0, "energy_eV": 13.28}, "agreement": {"on_the_sign": "they agree", "spread_eV": 0.71, "spread_as_percent_of_the_mean_size": 5}}, "explaining_quantities": {"about": "These are for the first supercell, and the charges that came out stable, except those whose energy is only an estimate. Each functional relaxes from the last one's structure, and stops once it's predicted to gain under 8 meV more (16 in r²SCAN, after its first step), so distances may be a few hundredths of an Å off its own minimum, or still the last one's. One k-point can split bonds that should be equal, by as much as 6% for a soft centre in a narrow gap, and so a splitting of that size doesn't show a real distortion. A guest's move off its site may be false too. Orbitals are Kohn–Sham ones at the supercell's one k-point, which misses the band edges, and count from that functional's own valence-band top with no correction for the cell's charge, so they aren't transition levels. The nearest atoms needn't all be bonded.", "host_band_edges_on_r²SCAN's_structure_with_the_mean_potentials_aligned": {"r²SCAN": {"valence_band_top_eV": 0.0, "conduction_band_bottom_eV": 5.23}, "HSE06": {"valence_band_top_eV": -0.82, "conduction_band_bottom_eV": 5.63}}, "host_static_permittivity_in_r²SCAN_principal_values": [11.9, 12.6, 12.6], "r²SCAN": {"moments_and_shares": "within VASP's atomic spheres", "nearest_atoms_of_the_replaced_atom_Å": {"O": [2.13, 2.13, 2.13, 2.13, 2.28, 2.28, 2.28, 2.28]}, "by_charge": {"+4": {"nearest_atoms_Å": {"O": [1.29, 1.3, 1.33, 2.56, 2.68], "Zr": [2.78], "Si": [2.79, 2.84]}, "guest_off_its_site_Å": 1.49, "largest_move_of_a_host_atom_Å": 1.81, "the_cell's_moment_μB": 0, "highest_filled_orbital": {"eV": 0.01, "percent_on_the_guest": 0}, "lowest_empty_orbital": {"eV": 3.4, "percent_on_the_guest": 1}}, "+3": {"nearest_atoms_Å": {"O": [1.28, 1.29, 1.33, 2.55, 2.79], "Zr": [2.75], "Si": [2.77, 2.84]}, "guest_off_its_site_Å": 1.52, "largest_move_of_a_host_atom_Å": 1.34, "the_cell's_moment_μB": 1, "moment_on_the_guest_μB": 0.0, "highest_filled_orbital": {"eV": 0.29, "percent_on_the_guest": 0}, "lowest_empty_orbital": {"eV": 1.65, "percent_on_the_guest": 0}}, "+1": {"nearest_atoms_Å": {"O": [1.28, 1.29, 1.32, 2.58, 2.93], "Si": [2.79, 2.84], "Zr": [2.79]}, "guest_off_its_site_Å": 1.48, "largest_move_of_a_host_atom_Å": 0.43, "percent_of_the_trapped_carrier_on_the_guest": 0}, "0": {"nearest_atoms_Å": {"O": [1.28, 1.29, 1.32, 2.58, 2.93], "Si": [2.78, 2.85], "Zr": [2.8]}, "guest_off_its_site_Å": 1.46, "largest_move_of_a_host_atom_Å": 0.44, "the_cell's_moment_μB": 0, "highest_filled_orbital": {"eV": 0.37, "percent_on_the_guest": 0}, "lowest_empty_orbital": {"eV": 4.1, "percent_on_the_guest": 52}}, "-1": {"nearest_atoms_Å": {"O": [1.37, 1.4, 1.41, 2.8, 2.84], "Si": [2.71, 2.9], "Zr": [2.89]}, "guest_off_its_site_Å": 1.14, "largest_move_of_a_host_atom_Å": 0.41, "the_cell's_moment_μB": 1, "moment_on_the_guest_μB": 0.48, "highest_filled_orbital": {"eV": 1.65, "percent_on_the_guest": 46}, "lowest_empty_orbital": {"eV": 5.09, "percent_on_the_guest": 21}}, "-2": {"nearest_atoms_Å": {"O": [1.25, 2.17, 2.21, 2.4, 2.43, 2.62, 2.87], "Si": [2.69]}, "guest_off_its_site_Å": 0.8, "largest_move_of_a_host_atom_Å": 0.24, "the_cell's_moment_μB": 0, "highest_filled_orbital": {"eV": 0.75, "percent_on_the_guest": 30}, "lowest_empty_orbital": {"eV": 4.74, "percent_on_the_guest": 49}}, "-3": {"nearest_atoms_Å": {"O": [1.28, 2.32, 2.33, 2.72, 2.72, 3.01], "Si": [2.04, 2.62]}, "guest_off_its_site_Å": 1.38, "largest_move_of_a_host_atom_Å": 0.56, "the_cell's_moment_μB": 1, "moment_on_the_guest_μB": 0.46, "highest_filled_orbital": {"eV": 2.07, "percent_on_the_guest": 52}, "lowest_empty_orbital": {"eV": 4.7, "percent_on_the_guest": 60}}, "-4": {"nearest_atoms_Å": {"O": [1.39, 2.35, 2.53, 2.6, 2.85, 2.86], "Si": [1.93, 2.47]}, "guest_off_its_site_Å": 1.67, "largest_move_of_a_host_atom_Å": 0.85, "the_cell's_moment_μB": 2, "moment_on_the_guest_μB": 0.86, "highest_filled_orbital": {"eV": 2.98, "percent_on_the_guest": 54}, "lowest_empty_orbital": {"eV": 5.09, "percent_on_the_guest": 15}}}}, "HSE06": {"moments_and_shares": "Hirshfeld's and Voronoi's, in our DFT code", "nearest_atoms_of_the_replaced_atom_Å": {"O": [2.14, 2.14, 2.14, 2.14, 2.27, 2.27, 2.27, 2.27]}, "by_charge": {"+4": {"nearest_atoms_Å": {"O": [1.27, 1.28, 1.31, 2.57, 2.7], "Zr": [2.77], "Si": [2.79, 2.83]}, "guest_off_its_site_Å": 1.5, "largest_move_of_a_host_atom_Å": 1.86, "the_cell's_moment_μB": 0, "highest_filled_orbital": {"eV": 0.06, "percent_on_the_guest": 0}, "lowest_empty_orbital": {"eV": 5.45, "percent_on_the_guest": 3}}, "+3": {"nearest_atoms_Å": {"O": [1.27, 1.28, 1.31, 2.56, 2.81], "Zr": [2.73], "Si": [2.77, 2.83]}, "guest_off_its_site_Å": 1.54, "largest_move_of_a_host_atom_Å": 1.38, "the_cell's_moment_μB": 1, "moment_on_the_guest_μB": 0.0, "highest_filled_orbital": {"eV": 0.33, "percent_on_the_guest": 0}, "lowest_empty_orbital": {"eV": 3.37, "percent_on_the_guest": 0}}, "+2": {"nearest_atoms_Å": {"O": [1.28, 1.28, 1.3, 2.56, 2.9], "Si": [2.78, 2.85], "Zr": [2.8]}, "guest_off_its_site_Å": 1.48, "largest_move_of_a_host_atom_Å": 0.9, "the_cell's_moment_μB": 0, "highest_filled_orbital": {"eV": 0.34, "percent_on_the_guest": 0}, "lowest_empty_orbital": {"eV": 5.62, "percent_on_the_guest": 7}}, "0": {"nearest_atoms_Å": {"O": [1.28, 1.28, 1.31, 2.59, 2.93], "Si": [2.78, 2.85], "Zr": [2.79]}, "guest_off_its_site_Å": 1.47, "largest_move_of_a_host_atom_Å": 0.46, "the_cell's_moment_μB": 0, "highest_filled_orbital": {"eV": 0.34, "percent_on_the_guest": 0}, "lowest_empty_orbital": {"eV": 5.64, "percent_on_the_guest": 45}}, "-1": {"nearest_atoms_Å": {"O": [1.37, 1.39, 1.4, 2.82, 2.88], "Si": [2.72, 2.9], "Zr": [2.87]}, "guest_off_its_site_Å": 1.17, "largest_move_of_a_host_atom_Å": 0.43, "the_cell's_moment_μB": 1, "moment_on_the_guest_μB": 0.61, "highest_filled_orbital": {"eV": 1.98, "percent_on_the_guest": 51}, "lowest_empty_orbital": {"eV": 6.27, "percent_on_the_guest": 44}}, "-2": {"nearest_atoms_Å": {"O": [1.21, 2.18, 2.21, 2.44, 2.47, 2.64], "Si": [2.69, 2.92]}, "guest_off_its_site_Å": 0.82, "largest_move_of_a_host_atom_Å": 0.26, "the_cell's_moment_μB": 0, "highest_filled_orbital": {"eV": 0.79, "percent_on_the_guest": 34}, "lowest_empty_orbital": {"eV": 6.09, "percent_on_the_guest": 39}}, "-3": {"nearest_atoms_Å": {"O": [1.26, 2.32, 2.33, 2.76, 2.76, 3.03], "Si": [2.08, 2.6]}, "guest_off_its_site_Å": 1.4, "largest_move_of_a_host_atom_Å": 0.54, "the_cell's_moment_μB": 1, "moment_on_the_guest_μB": 0.66, "highest_filled_orbital": {"eV": 2.36, "percent_on_the_guest": 56}, "lowest_empty_orbital": {"eV": 5.97, "percent_on_the_guest": 53}}, "-4": {"nearest_atoms_Å": {"O": [1.36, 2.44, 2.46, 2.83, 2.88, 2.93], "Si": [1.92, 2.5]}, "guest_off_its_site_Å": 1.53, "largest_move_of_a_host_atom_Å": 0.67, "the_cell's_moment_μB": 2, "moment_on_the_guest_μB": 1.33, "highest_filled_orbital": {"eV": 4.01, "percent_on_the_guest": 63}, "lowest_empty_orbital": {"eV": 6.38, "percent_on_the_guest": 0}}}}, "DD-RSH-CAM": {"moments_and_shares": "Hirshfeld's and Voronoi's, in our DFT code", "nearest_atoms_of_the_replaced_atom_Å": {"O": [2.14, 2.14, 2.14, 2.14, 2.27, 2.27, 2.27, 2.27]}, "by_charge": {"+4": {"nearest_atoms_Å": {"O": [1.27, 1.27, 1.3, 2.56, 2.74], "Zr": [2.77], "Si": [2.78, 2.82]}, "guest_off_its_site_Å": 1.52, "largest_move_of_a_host_atom_Å": 1.91, "the_cell's_moment_μB": 0, "highest_filled_orbital": {"eV": 0.06, "percent_on_the_guest": 0}, "lowest_empty_orbital": {"eV": 7.25, "percent_on_the_guest": 1}}, "+3": {"nearest_atoms_Å": {"O": [1.26, 1.27, 1.3, 2.55, 2.84], "Zr": [2.73], "Si": [2.76, 2.82]}, "guest_off_its_site_Å": 1.55, "largest_move_of_a_host_atom_Å": 1.43, "the_cell's_moment_μB": 1, "moment_on_the_guest_μB": 0.0, "highest_filled_orbital": {"eV": 0.37, "percent_on_the_guest": 0}, "lowest_empty_orbital": {"eV": 5.69, "percent_on_the_guest": 0}}, "+1": {"nearest_atoms_Å": {"O": [1.26, 1.27, 1.3, 2.59, 2.94], "Zr": [2.77], "Si": [2.78, 2.83]}, "guest_off_its_site_Å": 1.49, "largest_move_of_a_host_atom_Å": 0.48, "the_cell's_moment_μB": 1, "moment_on_the_guest_μB": 0.0, "highest_filled_orbital": {"eV": 0.3, "percent_on_the_guest": 0}, "lowest_empty_orbital": {"eV": 4.5, "percent_on_the_guest": 0}}, "0": {"nearest_atoms_Å": {"O": [1.26, 1.27, 1.29, 2.59, 2.93], "Si": [2.78, 2.83], "Zr": [2.78]}, "guest_off_its_site_Å": 1.49, "largest_move_of_a_host_atom_Å": 0.48, "the_cell's_moment_μB": 0, "highest_filled_orbital": {"eV": 0.34, "percent_on_the_guest": 0}, "lowest_empty_orbital": {"eV": 7.53, "percent_on_the_guest": 41}}, "-1": {"nearest_atoms_Å": {"O": [1.36, 1.38, 1.39, 2.82, 2.89], "Si": [2.71, 2.88], "Zr": [2.86]}, "guest_off_its_site_Å": 1.2, "largest_move_of_a_host_atom_Å": 0.46, "the_cell's_moment_μB": 1, "moment_on_the_guest_μB": 0.62, "highest_filled_orbital": {"eV": 2.13, "percent_on_the_guest": 51}, "lowest_empty_orbital": {"eV": 7.91, "percent_on_the_guest": 2}}, "-2": {"nearest_atoms_Å": {"O": [1.19, 2.26, 2.28, 2.48, 2.49, 2.61], "Si": [2.74, 2.92]}, "guest_off_its_site_Å": 0.84, "largest_move_of_a_host_atom_Å": 0.28, "the_cell's_moment_μB": 0, "highest_filled_orbital": {"eV": 0.63, "percent_on_the_guest": 30}, "lowest_empty_orbital": {"eV": 7.67, "percent_on_the_guest": 35}}, "-3": {"nearest_atoms_Å": {"O": [1.25, 2.33, 2.34, 2.8, 2.81, 3.04], "Si": [2.14, 2.56]}, "guest_off_its_site_Å": 1.44, "largest_move_of_a_host_atom_Å": 0.52, "the_cell's_moment_μB": 1, "moment_on_the_guest_μB": 0.67, "highest_filled_orbital": {"eV": 2.71, "percent_on_the_guest": 59}, "lowest_empty_orbital": {"eV": 7.75, "percent_on_the_guest": 43}}, "-4": {"nearest_atoms_Å": {"O": [1.35, 2.42, 2.46, 2.87, 2.93, 2.94], "Si": [1.93, 2.48]}, "guest_off_its_site_Å": 1.56, "largest_move_of_a_host_atom_Å": 0.65, "the_cell's_moment_μB": 2, "moment_on_the_guest_μB": 1.35, "highest_filled_orbital": {"eV": 4.29, "percent_on_the_guest": 64}, "lowest_empty_orbital": {"eV": 7.87, "percent_on_the_guest": 0}}}}}, "structure": {"host": {"relaxed_in": "r²SCAN", "relaxed_by": "our DFT code", "origin_choice": 2, "cell": {"a": 6.623, "c": 5.988}, "sites": [["Zr", "4a", 0, 0.75, 0.125], ["Si", "4b", 0, 0.25, 0.375], ["O", "16h", 0, 0.066, 0.1958]], "starting_structure": "a measured one from the Crystallography Open Database"}, "defect_in_r²SCAN": {"supercell_vectors_Å": [[6.623, -6.623, 5.988], [6.623, 6.623, 5.988], [-6.623, -6.623, 5.988]], "the_16_nearest_atoms_from_the_guest_by_charge_Å": {"+4": [["O", -0.74, -1.05, -0.12], ["O", 0.76, 0.51, -0.91], ["O", 0.09, 0.62, 1.17], ["O", 2.18, -1.26, 0.47], ["O", -1.82, 1.56, -1.18], ["Zr", 2.45, 0.83, 1.01], ["Si", -1.21, 0.78, 2.39], ["Si", -1.06, -2.45, 0.95], ["O", -2.42, 0.8, 1.4], ["O", -1.13, -0.56, -2.68], ["Si", 2.17, 0.72, -2.09], ["O", 0.99, -2.48, -1.69], ["O", 0.14, -2.47, 1.99], ["Si", 2.22, -2.5, -0.62], ["O", -3.12, 0.91, -1.13], ["Zr", -1.08, -2.49, -2.21]], "+3": [["O", -0.75, -1.03, -0.11], ["O", 0.79, 0.49, -0.91], ["O", 0.08, 0.63, 1.16], ["O", 2.16, -1.27, 0.47], ["Zr", 2.43, 0.82, 1.0], ["Si", -1.21, 0.74, 2.38], ["O", -1.27, 2.12, -1.29], ["Si", -1.08, -2.46, 0.93], ["O", -1.14, -0.49, -2.61], ["O", -2.43, 0.77, 1.43], ["Si", 2.18, 0.71, -2.11], ["O", 0.98, -2.47, -1.7], ["O", 0.11, -2.54, 1.98], ["Si", 2.21, -2.5, -0.63], ["Zr", -1.11, -2.45, -2.22], ["O", 3.34, 0.73, -1.0]], "+1": [["O", 1.04, 0.74, 0.13], ["O", -0.52, -0.74, 0.92], ["O", -0.58, -0.11, -1.18], ["O", 1.27, -2.2, -0.45], ["Si", -0.77, 1.18, -2.41], ["Zr", -0.82, -2.47, -1.01], ["Si", 2.48, 1.04, -0.93], ["O", -0.76, 2.42, -1.47], ["O", 0.55, 1.1, 2.73], ["O", -2.89, 0.99, 0.11], ["Si", -0.73, -2.14, 2.1], ["O", 2.49, -1.01, 1.69], ["O", 2.49, -0.16, -1.97], ["Si", 2.51, -2.24, 0.63], ["O", -0.78, 3.25, 1.01], ["Zr", 2.48, 1.07, 2.24]], "0": [["O", 1.04, 0.74, 0.12], ["O", -0.51, -0.75, 0.92], ["O", -0.59, -0.12, -1.18], ["O", 1.28, -2.19, -0.45], ["Si", -0.75, 1.18, -2.4], ["Zr", -0.81, -2.48, -1.01], ["Si", 2.49, 1.03, -0.93], ["O", -0.73, 2.42, -1.48], ["O", 0.59, 1.09, 2.73], ["Si", -0.71, -2.14, 2.09], ["O", -2.96, 1.03, 0.21], ["O", 2.5, -1.01, 1.69], ["O", 2.5, -0.18, -1.97], ["Si", 2.52, -2.24, 0.62], ["O", -0.74, 3.25, 1.01], ["O", -0.76, -3.31, 0.99]], "-1": [["O", -1.29, 0.47, 0.05], ["O", 0.33, -1.14, 0.74], ["O", 0.4, -0.33, -1.32], ["Si", 0.59, 0.91, -2.49], ["O", 0.58, 2.21, -1.63], ["O", -0.74, 0.83, 2.62], ["Zr", 0.59, -2.62, -1.07], ["Si", -2.61, 0.75, -1.01], ["O", 2.81, 0.78, 0.1], ["O", -1.5, -2.5, -0.59], ["Si", 0.54, -2.35, 1.95], ["O", 0.57, 3.03, 0.89], ["O", 1.92, 0.82, 2.62], ["O", -2.7, -1.28, 1.58], ["O", -2.7, -0.43, -2.1], ["Zr", -2.67, 0.81, 2.09]], "-2": [["O", 0.0, -1.24, 0.15], ["O", 1.27, 0.58, 1.66], ["O", -1.31, 0.59, 1.67], ["O", 2.18, 0.61, -0.8], ["O", -2.21, 0.61, -0.8], ["O", -0.01, -0.71, -2.52], ["Si", -0.02, 0.67, 2.61], ["O", -0.01, 2.87, -0.04], ["Si", -0.01, -2.69, 1.14], ["O", -0.01, 1.97, -2.56], ["Zr", -0.01, -2.66, -2.05], ["Zr", 3.23, 0.67, 1.02], ["Si", -0.01, 0.63, -3.4], ["Zr", -3.26, 0.67, 1.02], ["O", 1.22, -2.62, 2.14], ["O", -1.25, -2.62, 2.14]], "-3": [["O", -0.01, 1.18, -0.48], ["Si", 0.0, -0.91, 1.83], ["O", -1.52, -1.17, 1.31], ["O", 1.52, -1.18, 1.32], ["Si", 0.0, 2.56, 0.56], ["O", 2.18, -0.9, -1.35], ["O", -2.19, -0.9, -1.35], ["O", 0.0, 0.31, 2.99], ["O", 0.0, 0.42, -3.11], ["O", 1.23, 2.44, 1.56], ["O", -1.24, 2.44, 1.56], ["O", 0.0, -3.1, -0.62], ["Zr", 3.27, -0.96, 0.44], ["Zr", -3.27, -0.96, 0.44], ["O", 3.29, 1.17, 0.09], ["O", -3.3, 1.17, 0.09]], "-4": [["O", -0.43, 1.13, -0.68], ["Si", -0.38, -1.01, 1.59], ["O", 1.07, -1.69, 1.24], ["Si", -0.45, 2.41, 0.36], ["O", -1.91, -1.27, 1.08], ["O", 1.74, -1.13, -1.57], ["O", 0.79, 2.36, 1.39], ["O", -0.38, 0.15, 2.84], ["Zr", 2.69, -1.1, 0.27], ["O", 2.86, 1.04, -0.1], ["O", -1.68, 2.28, 1.4], ["O", -2.63, -1.05, -1.55], ["O", -0.43, 0.26, -3.28], ["O", -0.45, -3.25, -0.81], ["O", 1.62, 2.19, -2.24], ["Zr", -0.45, 2.18, -2.76]]}}}, "notes": {"on all the methods": ["Charges from +4 to −4 were calculated, in a supercell of 96 atoms whose images lie 11.1 Å apart. There, at one mean-value k-point, away from Γ, VASP relaxed 148 defect structures with PBEsol, and then, with r²SCAN, the best at each charge that the defect held. A relaxation stops, often at its first step in the second functional, once it is predicted to gain under 4 meV more in the first or 8 meV in the second (16 after its first step), and that gain is counted. One that runs out of steps may have up to 50 meV left. The size correction (after Kumagai and Oba) uses a static permittivity of 11.9 to 12.6 by axis. Of the structures in PBEsol, 92 began from random distortions, at charges of +4, +3, +2, +1, 0, −1, −2, −3 and −4, and 13 of these came to no usable end. Where PBEsol left other forms near the best there, the lowest few were relaxed in r²SCAN too. Last, five in PBEsol began from the best structure of a nearby charge. That stage, with its finds carried to nearby charges, lowered the first supercell's own state by 0.09 eV at −2. Since the first supercell's size can decide between close structures, three more of them, at charges of −2 and −3, were relaxed in r²SCAN in a larger one too. No clearly lower state came of that. Afterwards the best structure was relaxed again in r²SCAN with another net moment: 2 μB at −4. Such starting structures were picked by the spins that a hybrid or a second code had found in a first pass, by close d orbitals, or by the next charge's new spin. That gave a lower state, in the first supercell by 0.22 eV at −4 (from 0 to 2 μB).", "An electron that might trap itself beside it wasn't sought.", "Only the nearest neighbours are listed, so longer bonds may be left out.", "Every value leaves out spin–orbit coupling, which in r²SCAN hardly changes the host's gap.", "The host was relaxed with its symmetry kept. On a coarser k-mesh that both codes took, VASP's gap with the supercell's PAW files differs from our DFT code's in HSE06 by +0.007 eV (+0.1%), and in DD-RSH-CAM by +0.024 eV (+0.3%).", "DD-RSH-CAM's share of exact exchange comes from the electronic permittivity in r²SCAN, and wasn't made self-consistent. Fitted to the screening in the random-phase approximation on r²SCAN's bands, its inverse range is 1.47 Å⁻¹.", "The search can still miss a lower structure. In 91 settled defects of a random sample, twelve further random starting structures at each charge that they held lowered the least energy at some Fermi level by over 0.1 eV in 11, in r²SCAN's first supercell. The median of those falls was 0.4 eV (17% of the gap), and the largest 1.9 eV. Counting unstable charges too, 27 of 424 states fell by over 0.1 eV. This record's values include no such further random structures.", "At a charge of −2, the stage with random starts replaced the search's earlier state, for a gain of under 0.5 eV. That earlier state may not have gone on to any larger supercell or hybrid, where it could be the lower. ", "To scale any error here, 0.1 eV is 1.6% of this crystal's gap in HSE06. The tests and other runs of ours that the methods' notes cite mostly used earlier builds of the programs."], "on r²SCAN": ["Aligned by the mean electrostatic potential, HSE06's valence-band top lies 0.82 eV below r²SCAN's, and its conduction-band bottom 0.40 eV above r²SCAN's, whose gap is 5.23 eV with the supercell's settings. Unless it is said below, a deep level stays put while those edges move, so its depth changes by that edge's shift.", "With r²SCAN, VASP also relaxed the states that are stable or nearly so in a larger supercell, of 252 atoms whose images lie 14.5 Å apart, and corrected them likewise. That changed their energies by +0.08 eV at +4, +0.24 eV at +3, +0.12 eV at +2, +0.13 eV at +1 with the hole trapped, +0.18 eV at 0, +0.09 eV at −1, +0.12 eV at −2, +0.15 eV at −3 and −0.05 eV at −4. The results include those changes, while the structures and the relaxation that follows a capture are the first cell's. Any other charge takes the change of the nearest one that was repeated without a trapped carrier. Counting from the valence-band top, the first cell alone gave (+4/+3) at 0.20 eV; (+3/+1) unsettled at 0.55 eV; (+1/0) at 1.50 eV; (0/−1) at 3.80 eV; (−1/−2) at 4.54 eV; (−2/−3) at 5.46 eV; (−3/−4) at 5.75 eV. A still larger cell might move (+4/+3), (−3/−4) and the formation energy by up to as much again, either way. For the charge −4 the larger cell seems to have fallen into a lower form. Relaxed again in r²SCAN from DD-RSH-CAM's structure, the first cell reaches a like one, 0.21 eV below its earlier state. So at that charge r²SCAN's structure, orbitals and any capture are that form's, as are any single points on it, while its energy is still the larger cell's.", "The level (+3/+1) isn't settled, since if the localised hole comes out too deep, it comes out too near the valence band. The crossing (+3/0) doesn't depend on that, and lies 0.85 eV above the valence-band top. At the level (+1/0) the hole is localised on a single O (one with 1 Si and 1 Zr neighbours). Its energy is taken from the orbital that it empties, in the distorted cell with that orbital filled, since r²SCAN would spread it out, and moves with the valence-band top from r²SCAN to HSE06.", "At a charge of 0, it has 3 O at 1.28 to 1.32 Å, where Zr had 8 O at 2.14 to 2.27 Å (of which 5 O are now 2.93 to 3.60 Å away), and lies 1.5 Å off the site. At a charge of −1, with one unpaired electron and 71% of the atoms' spin on one C, it has 3 O at 1.37 to 1.41 Å, where Zr had 8 O at 2.14 to 2.27 Å (of which 5 O are now 2.80 to 3.35 Å away), and lies 1.1 Å off the site. At a charge of −2, it has 3 O at 1.25 to 2.21 Å, where Zr had 8 O at 2.14 to 2.27 Å (of which 5 O are now 2.40 to 3.23 Å away), and lies 0.8 Å off the site. At a charge of −3, with one unpaired electron and 75% of the atoms' spin on one C, it has 3 O at 1.28 to 2.33 Å, where Zr had 8 O at 2.14 to 2.27 Å (of which 5 O are now 2.72 to 3.89 Å away), and lies 1.4 Å off the site. At a charge of +3, with one unpaired electron and 64% of the atoms' spin on one O, it has 3 O at 1.28 to 1.33 Å, where Zr had 8 O at 2.14 to 2.27 Å (of which 5 O are now 2.79 to 3.61 Å away), and lies 1.5 Å off the site, and one O atom has moved 1.3 Å off its site, and two O have formed a bond of 1.38 Å. At a charge of +1 the defect has the localised hole. 83% of its orbital is on one O. The O's bond to Si, of 1.59 Å, lengthens by 0.09 Å, and its bond to Zr, of 2.09 Å, lengthens by 0.29 Å. The O moves 0.23 Å relative to those neighbours.", "At a charge of +2 it or the atoms near it can rearrange, but the best such structure that was found misses being stable by 0.06 eV where it comes nearest: it has 3 O at 1.29 to 1.32 Å, where Zr had 8 O at 2.14 to 2.27 Å (of which 5 O are now 2.89 to 3.68 Å away), and lies 1.5 Å off the site, and 2 O atoms have moved 0.7 to 0.9 Å off their sites, and two O have formed a bond of 1.49 Å.", "At a charge of −1 the defect can capture a hole from the valence-band top, which frees 3.71 eV. The atoms then move, by 2.2 amu^½ Å in mass-weighted distance, and give 2.29 eV to phonons, so the emission peaks at 1.42 eV. Of that relaxation, 0.34 eV is the correction for the cell's size, mostly for the ions' polarisation beyond it. The motion and its forces are only those within the cell. By the forces that set off that motion, the phonons' mean energy is 85 meV, and so the Huang–Rhys factor is 27. That makes the band 1.04 eV wide at half its height in the cold, and 1.08 eV at 300 K. The two states' parabolas cross 0.22 eV up, which is the classical barrier to capture without light. Any error in HSE06's gap passes into these energies. Stiff modes rule the phonons' mean energy, so the Huang–Rhys factor is a lower bound. The hole is taken from its band's edge, though by this method it first traps itself in this crystal, by 0.32 eV, which would lower the zero-phonon line by as much. In our tests of an earlier version of this method in GaN, emission peaks were 0.15 to 0.9 eV too low, or 4 to 26% of its gap.", "By this method a hole also traps itself in the perfect crystal, by 0.32 eV, so no more than the rest of its depth binds it to the defect.", "These numbers aren't settled, and are only for information. Counted from the valence-band top, the runs put the level (+3/+1) at 0.49 eV.", "O₂ is taken as no richer than at 1000 K and 1 bar, and all else is at 0 K.", "The size correction reaches 3.0 eV in the first supercell, so the energy at a charge of −3 and −4 is less sure. The level (+4/+3) lies inside r²SCAN's own valence band, and would leave the gap if it moved with that edge to HSE06's. By this method, the last hole at a charge of +4 is bound hardly more deeply, if at all, than one that traps itself in the perfect crystal, which gains 0.32 eV with its self-interaction avoided. So it may belong or pass to the host, and that charge may not be stable. The charge −3 is stable by only 0.03 eV, which is within this method's error, so it may not be stable at all. Its structure at a charge of +4 and −4 isn't described here, and may differ by bonds that are broken or made. HSE06 often makes so wide a gap too narrow, by a few tenths of an eV or, in the widest, by over 2 eV, so levels may lie further from one edge or both than is given, and one just inside the true gap may be missed. The edges' error also passes into the formation energies of charged states, and of those with a shallow or localised carrier.", "At a charge of +4 or +3, some of the holes are in a bond between the host's own O atoms. In r²SCAN the lowest such bond that we found in the perfect crystal, calculated likewise, has its own level (+2/0) 0.14 eV below the valence-band top. The perfect crystal wasn't tried with several such bonds, which may attract each other, so a level at which a second one forms may still be the host's.", "The chemical potentials rest on energies at 0 K in r²SCAN, by our DFT code, of the elements, the host and any competing phases, each relaxed within its symmetry and searched for lower magnetic states in small cells. Those phases were picked from lists of known and predicted crystals by earlier calculations and learned potentials' estimates, so one may have been missed. Unmeasured cells that seem to be only the host with a little of the guest weren't counted.", "The formation energy depends only on the difference between the two chemical potentials, and other pairs may give the same.", "The potentials depend on a compound that is made of molecules, and is counted as a solid at 0 K. If it's a gas in a real growth, the defect's cost could differ by an eV or more.", "Between the charges +4 and +3 this C's Bader charge changes by only 0.01 e, so the carriers that make that difference probably lie mostly on the host's atoms.", "Between the charges +3 and 0 this C's Bader charge changes by only 0.01 e, so the carriers that make that difference probably lie mostly on the host's atoms."], "on HSE06": ["Our DFT code then relaxed the perfect cell and eleven of the defect's structures in HSE06, on the same lattice. The perfect cell's atoms moved by up to 0.01 Å, which gained 0.01 eV, and the defect's structures were given the same moves beforehand. The valence-band top and the gap of 6.46 eV are HSE06's by our DFT code for the crystal's own cell, whose atoms were relaxed likewise, but on a k-mesh and with its symmetry kept. That widened the gap by 0.01 eV.", "At each structure's end our DFT code searched for a lower electronic state, with the net spin free. The atoms were held in that search, so it can miss a state that is lower only once they have moved. For the states that count it found none more than 0.03 eV lower.", "With r²SCAN, VASP also relaxed the states that are stable or nearly so in a larger supercell, of 252 atoms whose images lie 14.5 Å apart, and corrected them likewise. That changed their energies by +0.08 eV at +4, +0.24 eV at +3, +0.12 eV at +2, +0.13 eV at +1, +0.18 eV at 0, +0.09 eV at −1, +0.12 eV at −2, +0.15 eV at −3 and −0.05 eV at −4. HSE06 wasn't run in that cell, and its energies at those charges are given the same changes. A still larger cell might move a level by up to as much again, either way. Any other charge takes the change of the nearest one that was repeated without a trapped carrier. Where its own hole is spread and not trapped, that state takes the change of the one without it.", "As the Fermi level rises through the gap, the defect's charge goes from +4 to +3, then +2, then 0, then −1, then −2, then −3, then −4. (+4/+3) lies 0.37 eV above the valence-band top and 6.09 eV below the conduction-band bottom. (+3/+2) lies 0.72 eV above the valence-band top and 5.74 eV below the conduction-band bottom. (+2/0) lies 1.09 eV above the valence-band top and 5.37 eV below the conduction-band bottom. It takes more than one electron at once, but there the charge +1 lies 0.07 eV higher, so near that a negative U isn't shown. (0/−1) lies 4.01 eV above the valence-band top and 2.45 eV below the conduction-band bottom. (−1/−2) lies 4.72 eV above the valence-band top and 1.73 eV below the conduction-band bottom. (−2/−3) lies 5.58 eV above the valence-band top and 0.88 eV below the conduction-band bottom. (−3/−4) lies 5.63 eV above the valence-band top and 0.83 eV below the conduction-band bottom.", "Counting from the valence-band top, the study from r²SCAN's energies, in HSE06's gap of 6.45 eV on r²SCAN's structure, has (+4/+3) at 0.36 eV; (+3/+1) unsettled at 0.49 eV; (+1/0) at 1.56 eV; (0/−1) at 3.71 eV; (−1/−2) at 4.57 eV; (−2/−3) at 5.49 eV; (−3/−4) at 5.55 eV. That study's energy at a charge of +1 isn't plain r²SCAN's, whose self-interaction tends to spread a carrier. The trapped hole's energy is taken from its orbital, as calculated in the same structure without that carrier.", "At a charge of 0, it has 3 O at 1.28 to 1.31 Å, where Zr had 8 O at 2.14 to 2.27 Å (of which 5 O are now 2.93 to 3.62 Å away), and lies 1.5 Å off the site. At a charge of −1, with one unpaired electron and 61% of the atoms' spin on one C, it has 3 O at 1.37 to 1.40 Å, where Zr had 8 O at 2.14 to 2.27 Å (of which 5 O are now 2.82 to 3.38 Å away), and lies 1.2 Å off the site. At a charge of +2, it has 3 O at 1.28 to 1.30 Å, where Zr had 8 O at 2.14 to 2.27 Å (of which 5 O are now 2.90 to 3.70 Å away), and lies 1.5 Å off the site, and one O atom has moved 0.9 Å off its site, and two O have formed a bond of 1.45 Å. At a charge of −2, it has 3 O at 1.21 to 2.21 Å, where Zr had 8 O at 2.14 to 2.27 Å (of which 5 O are now 2.44 to 3.26 Å away), and lies 0.8 Å off the site. At a charge of +3, with one unpaired electron and 66% of the atoms' spin on one O, it has 3 O at 1.27 to 1.31 Å, where Zr had 8 O at 2.14 to 2.27 Å (of which 5 O are now 2.81 to 3.64 Å away), and lies 1.5 Å off the site, and one O atom has moved 1.4 Å off its site, and two O have formed a bond of 1.31 Å.", "The defect's own relaxation in HSE06 gained 0.10 eV at +4, 0.13 eV at +3, 0.07 eV at +2, 0.36 eV at +1, 0.05 eV at 0, 0.04 eV at −1, 0.07 eV at −2, 0.04 eV at −3 and 0.04 eV at −4. With self-interaction taken out, the study in r²SCAN traps a hole 1.56 eV from the valence-band top, at a charge of +1. Methods can differ by half an eV or more on such a carrier, even on one structure.", "At a charge of −1 the defect can capture a hole from the valence-band top, which frees 4.01 eV. The atoms then move, by 2.2 amu^½ Å in mass-weighted distance, and give 2.56 eV to phonons, so the emission peaks at 1.45 eV. Of that relaxation, 0.35 eV is the correction for the cell's size, mostly for the ions' polarisation beyond it. The motion and its forces are only those within the cell. By the forces that set off that motion, the phonons' mean energy is 99 meV, and so the Huang–Rhys factor is 26. That makes the band 1.18 eV wide at half its height in the cold, and 1.21 eV at 300 K. The two states' parabolas cross 0.20 eV up, which is the classical barrier to capture without light. Any error in HSE06's gap passes into these energies. Stiff modes rule the phonons' mean energy, so the Huang–Rhys factor is a lower bound. This hybrid's light, as it's calculated here, wasn't checked against measurement.", "The charge −3 is stable by only 0.02 eV, which is within this method's error, so it may not be stable at all. In the study in r²SCAN, but for the move of the valence-band top to HSE06's, the last hole at a charge of +4, +3 and +2 is bound hardly more deeply, if at all, than one that traps itself in the perfect crystal, which gains 0.32 eV with its self-interaction avoided. So it may belong or pass to the host, and those charges may not be stable. HSE06 often makes so wide a gap too narrow, by a few tenths of an eV or, in the widest, by over 2 eV, so levels may lie further from one edge or both than is given, and one just inside the true gap may be missed.", "The search can miss holes that are trapped on separate anions, and the hybrid was given a further start for them only where its notes say so, on one choice of atoms. So a state with several holes may lie lower than any here, by some tenths of an eV or more, which would move or add levels on the valence band's side.", "At a charge of +4, +3 or +2, some of the holes are in a bond between the host's own O atoms. In HSE06 the lowest such bond that we found in the perfect crystal, calculated likewise, has its own level (+2/0) 0.01 eV below the valence-band top. To move two of the defect's holes into one far away would cost 1.11 eV at +4, 1.89 eV at +3 and 2.20 eV at +2. The perfect crystal wasn't tried with several such bonds, which may attract each other, so a level at which a second one forms may still be the host's.", "This C has no valence electron left to give once the defect's charge is 0, so at +2 the further holes are on the host's atoms."], "on DD-RSH-CAM": ["Our DFT code then relaxed the perfect cell and eleven of the defect's structures in DD-RSH-CAM, on the same lattice. The perfect cell's atoms moved by up to 0.01 Å, which gained 0.12 eV, and the defect's structures were given the same moves beforehand. The valence-band top and the gap of 8.00 eV are DD-RSH-CAM's by our DFT code for the crystal's own cell, whose atoms were relaxed likewise, but on a k-mesh and with its symmetry kept. That narrowed the gap by 0.01 eV. DD-RSH-CAM's share of exact exchange falls from 100% at short range to 26% at long range, which is the inverse of the crystal's electronic permittivity, and is half way between at 0.3 Å. Where a band edge is made of d levels whose shell isn't full, DD-RSH-CAM's gap can be far too wide: by 1 to 3 eV in the monoxides from MnO to NiO (Liu et al., 2020, J. Phys.: Condens. Matter 32, 015502). In our tests it is 0.7 eV too wide in TiO₂, whose shell is empty, and in LiCoO₂, whose cobalt has no moment, it is 6.5 eV where HSE06 gives 4.2.", "At each structure's end our DFT code searched for a lower electronic state, with the net spin free. The atoms were held in that search, so it can miss a state that is lower only once they have moved. For the states that count it found none more than 0.03 eV lower.", "With r²SCAN, VASP also relaxed the states that are stable or nearly so in a larger supercell, of 252 atoms whose images lie 14.5 Å apart, and corrected them likewise. That changed their energies by +0.08 eV at +4, +0.24 eV at +3, +0.12 eV at +2, +0.13 eV at +1, +0.18 eV at 0, +0.09 eV at −1, +0.12 eV at −2, +0.15 eV at −3 and −0.05 eV at −4. DD-RSH-CAM wasn't run in that cell, and its energies at those charges are given the same changes. A still larger cell might move a level by up to as much again, either way. Any other charge takes the change of the nearest one that was repeated without a trapped carrier. Where its own hole is spread and not trapped, that state takes the change of the one without it. An exception is a charge of −4, where DD-RSH-CAM's energy is changed by +0.15 eV instead. There the larger cell seems to have fallen into a lower form that DD-RSH-CAM's cell already has, and whose gain would otherwise count twice. Relaxed in r²SCAN from DD-RSH-CAM's structure, and corrected likewise, the first cell too ends below its earlier energy, by at least the part that is left out.", "As the Fermi level rises through the gap, the defect's charge goes from +4 to +3, then +1, then 0, then −1, then −2, then −3, then −4. (+4/+3) lies 1.17 eV above the valence-band top and 6.83 eV below the conduction-band bottom. (+3/+1) lies 1.96 eV above the valence-band top and 6.04 eV below the conduction-band bottom. It takes more than one electron at once, but there the charge +2 lies 0.04 eV higher, so near that a negative U isn't shown. (+1/0) lies 2.25 eV above the valence-band top and 5.75 eV below the conduction-band bottom. (0/−1) lies 5.05 eV above the valence-band top and 2.95 eV below the conduction-band bottom. (−1/−2) lies 5.65 eV above the valence-band top and 2.35 eV below the conduction-band bottom. (−2/−3) lies 6.68 eV above the valence-band top and 1.32 eV below the conduction-band bottom. (−3/−4) lies 6.87 eV above the valence-band top and 1.13 eV below the conduction-band bottom.", "Counting from the valence-band top, the study from r²SCAN's energies, in HSE06's gap of 6.4 eV, has (+4/+3) at 0.36 eV; (+3/+1) unsettled at 0.49 eV; (+1/0) at 1.56 eV; (0/−1) at 3.71 eV; (−1/−2) at 4.57 eV; (−2/−3) at 5.49 eV; (−3/−4) at 5.55 eV. That puts (+4/+3) 6.08 eV, (+1/0) 4.89 eV, (0/−1) 2.73 eV, (−1/−2) 1.88 eV, (−2/−3) 0.96 eV and (−3/−4) 0.90 eV below HSE06's conduction-band bottom. That study's energy at a charge of +1 isn't plain r²SCAN's, whose self-interaction tends to spread a carrier. The trapped hole's energy is taken from its orbital, as calculated in the same structure without that carrier.", "At a charge of 0, it has 3 O at 1.26 to 1.29 Å, where Zr had 8 O at 2.15 to 2.27 Å (of which 5 O are now 2.93 to 3.64 Å away), and lies 1.5 Å off the site. At a charge of +1, with one unpaired electron and 87% of the atoms' spin on one O, it has 3 O at 1.26 to 1.30 Å, where Zr had 8 O at 2.15 to 2.27 Å (of which 5 O are now 2.94 to 3.64 Å away), and lies 1.5 Å off the site. At a charge of −1, with one unpaired electron and 62% of the atoms' spin on one C, it has 3 O at 1.36 to 1.39 Å, where Zr had 8 O at 2.15 to 2.27 Å (of which 5 O are now 2.82 to 3.41 Å away), and lies 1.2 Å off the site. At a charge of −2, it has 3 O at 1.19 to 2.28 Å, where Zr had 8 O at 2.15 to 2.27 Å (of which 5 O are now 2.48 to 3.25 Å away), and lies 0.8 Å off the site. At a charge of +3, with one unpaired electron and 71% of the atoms' spin on one O, it has 3 O at 1.26 to 1.30 Å, where Zr had 8 O at 2.15 to 2.27 Å (of which 5 O are now 2.84 to 3.69 Å away), and lies 1.5 Å off the site, and one O atom has moved 1.4 Å off its site, and two O have formed a bond of 1.30 Å.", "At a charge of +2 it can rearrange, but the best such structure that was found misses being stable by 0.04 eV where it comes nearest: it has 3 O at 1.27 to 1.29 Å, where Zr had 8 O at 2.15 to 2.27 Å (of which 5 O are now 2.91 to 3.74 Å away), and lies 1.5 Å off the site, and one O atom has moved 0.9 Å off its site, and two O have formed a bond of 1.43 Å.", "The defect's own relaxation in DD-RSH-CAM gained 0.32 eV at +4, 0.36 eV at +3, 0.24 eV at +2, 0.83 eV at +1, 0.18 eV at 0, 0.13 eV at −1, 0.23 eV at −2, 0.17 eV at −3 and 0.15 eV at −4. With self-interaction taken out, the study in r²SCAN traps a hole 1.56 eV from the valence-band top, at a charge of +1. Methods can differ by half an eV or more on such a carrier, even on one structure.", "At a charge of −1 the defect can capture a hole from the valence-band top, which frees 5.05 eV. The atoms then move, by 2.1 amu^½ Å in mass-weighted distance, and give 2.74 eV to phonons, so the emission peaks at 2.30 eV. Of that relaxation, 0.36 eV is the correction for the cell's size, mostly for the ions' polarisation beyond it. The motion and its forces are only those within the cell. By the forces that set off that motion, the phonons' mean energy is 104 meV, and so the Huang–Rhys factor is 26. That makes the band 1.26 eV wide at half its height in the cold, and 1.28 eV at 300 K. The two states' parabolas cross 0.48 eV up, which is the classical barrier to capture without light. Any error in DD-RSH-CAM's gap passes into these energies. Stiff modes rule the phonons' mean energy, so the Huang–Rhys factor is a lower bound. This hybrid's light, as it's calculated here, wasn't checked against measurement.", "The charge −3 is stable by only 0.10 eV, which is within this method's error, so it may not be stable at all. In the study in r²SCAN, but for the move of the valence-band top to HSE06's, the last hole at a charge of +4 and +3 is bound hardly more deeply, if at all, than one that traps itself in the perfect crystal, which gains 0.32 eV with its self-interaction avoided. So it may belong or pass to the host, and those charges may not be stable.", "The search can miss holes that are trapped on separate anions, and the hybrid was given a further start for them only where its notes say so, on one choice of atoms. So a state with several holes may lie lower than any here, by some tenths of an eV or more, which would move or add levels on the valence band's side.", "At a charge of +4 or +3, some of the holes are in a bond between the host's own O atoms. In DD-RSH-CAM the lowest such bond that we found in the perfect crystal, calculated likewise, has its own level (+2/0) 1.01 eV above the valence-band top. To move two of the defect's holes into one far away would cost 1.15 eV at +4 and 1.89 eV at +3. The perfect crystal wasn't tried with several such bonds, which may attract each other, so a level at which a second one forms may still be the host's."]}, "run_times": ["HSE06 single point, with a search for lower states, in our DFT code, 2 runs (96 atoms): 174 to 880 s each on 8 vCPUs (AMD EPYC, Intel Xeon).", "HSE06 relaxation, with a search for lower states, in our DFT code, 13 runs (96 atoms): 360 to 3,488 s each on 8 vCPUs (AMD EPYC, Intel Xeon).", "HSE06 band edges of the host in our DFT code (12 atoms): 14 s on 16 vCPUs (AMD EPYC).", "HSE06 relaxation of the host's own cell in our DFT code (12 atoms): 37 s on 8 vCPUs (Intel Xeon).", "HSE06 band edges of the host in our DFT code (12 atoms): 145 s on 8 vCPUs (Intel Xeon).", "DD-RSH-CAM single point, with a search for lower states, in our DFT code, 2 runs (96 atoms): 336 to 1,802 s each on 8 vCPUs (Intel Xeon).", "DD-RSH-CAM relaxation, with a search for lower states, in our DFT code, 13 runs (96 atoms): 1,155 to 7,271 s each on 8 vCPUs (AMD EPYC, Intel Xeon).", "DD-RSH-CAM band edges of the host in our DFT code (12 atoms): 18 s on 16 vCPUs (AMD EPYC).", "DD-RSH-CAM relaxation of the host's own cell in our DFT code (12 atoms): 68 s on 8 vCPUs (AMD EPYC).", "DD-RSH-CAM band edges of the host in our DFT code (12 atoms): 216 s on 8 vCPUs (Intel Xeon).", "HSE06 single point of a reference in our DFT code, 2 runs (2 to 4 atoms): 24 to 41 s each on 8 vCPUs (AMD EPYC).", "r²SCAN single point, with a search for lower states, in our DFT code, 9 runs (96 atoms): 69 to 137 s each on 8 vCPUs (AMD EPYC, Intel Xeon).", "r²SCAN single point of a reference in our DFT code, 2 runs (2 to 4 atoms): 4 to 8 s each on 8 vCPUs (AMD EPYC).", "G₀W₀ of the host in our DFT code (12 atoms): 8 s on 16 vCPUs (AMD EPYC).", "G₀W₀ of a doped supercell in our DFT code, 3 runs (96 atoms): 79 to 200 s each on 16 vCPUs (AMD EPYC, Intel Xeon)."]}